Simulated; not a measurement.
{"formula": "CsPr2Ag3Te5", "space_group": "Cmcm", "property": "effective masses", "method": {"name": "r²SCAN+rVV10 without spin–orbit coupling or phonons, as the bare bands' conductivity masses, averaged over each edge's carriers at 300 K", "program": "Our DFT code and BoltzTraP2 26.3.1", "known_error": "We have no test with 4f electrons in the core, and in our tests against HSE06 with spin–orbit coupling, r²SCAN's mean masses were 8% off for the electrons of 12 semiconductors and 13% off for the holes of nine, which were mostly too light."}, "notes": ["A carrier's mass is the harmonic mean over directions.", "The distance to the next band is the least at one k-point, among the states within 0.1 eV of the edge.", "Spin–orbit coupling on its heavy atoms can change the masses markedly.", "Real 4f levels, which are left out, can lie within the gap, and then take the place of a band edge.", "Coordinates of k are in the reciprocal axes of the conventional cell.", "The remaining notes are on the crystal's structure and ground state.", "Pr is calculated as trivalent, with its 4f electrons held in the core, so their moment and levels are left out. Its PAW file is pslibrary's, regenerated with an added f projector that was set by agreement with VASP.", "r²SCAN+rVV10 puts Cu's and Ag's filled d levels too high, so such a compound's gap is typically 0.6 to 1.1 eV too narrow, and can close.", "With spin–orbit coupling a gap in r²SCAN+rVV10 is usually too narrow, so it needn't be nearer the real one than the gap without.", "The ground state's values with spin–orbit coupling are our DFT code's without it, plus the changes that VASP finds in r²SCAN, since our DFT code can't add it with our PAW files that hold 4f electrons in the core."], "caution": "The crystal's structure or ground state is in some doubt; see the notes after the results.", "values": {"electron_mass_mₑ": 0.51, "electron_masses_by_direction_mₑ": {"along a": 0.24, "along b": 1.1, "along c": 1.2}, "electron_density_of_states_mass_mₑ": 0.61, "effective_density_of_conduction_states_at_300_K_per_cm3": 1.2e+19, "conduction_bottom_at": "zone-boundary point k = (0, 1, 0)", "distance_to_the_next_conduction_band_eV": 0.0, "hole_mass_mₑ": 0.4, "hole_masses_by_direction_mₑ": {"along a": 0.19, "along c": 0.64, "along b": 1.3}, "hole_density_of_states_mass_mₑ": 0.49, "effective_density_of_valence_states_at_300_K_per_cm3": 8.6e+18, "valence_top_at": "Γ", "distance_to_the_next_valence_band_eV": 0.07}, "structure": {"cell": {"a": 4.633, "b": 16.144, "c": 18.944}, "sites": [["Cs", "4c", 0, 0.0584, 0.25], ["Ag", "4c", 0, 0.3395, 0.25], ["Ag", "8f", 0, 0.4144, 0.5269], ["Pr", "8f", 0, 0.1909, 0.5934], ["Te", "4c", 0, 0.7442, 0.25], ["Te", "8f", 0, 0.17, 0.0732], ["Te", "8f", 0, 0.4419, 0.1212]], "relaxed_in": "r²SCAN+rVV10", "starting_structure": "a measured one from the Crystallography Open Database"}, "ground_state": {"method": "r²SCAN+rVV10", "program": "our DFT code", "energy_above_hull_meV_per_atom": 0, "magnetic_order_without_4f_moments": "none"}, "notes_on_the_results": {"notes": ["The remaining notes are on the crystal's structure and ground state.", "The ground state's band edges weren't searched for again with spin–orbit coupling, so its gap with that may be too wide."]}, "run_times": {"this_property": ["Our DFT code, r²SCAN+rVV10 single point with band energies, 6 runs (22 atoms, 20 k-points): from 18 s (bands at 28 k-points) to 1.9 min (bands at 248 k-points) on 16 vCPUs, summing to 7.3 min.", "BoltzTraP2, band interpolation and Boltzmann transport (22 atoms, 11 bands, 644 irreducible k-points): 11 s on 4 vCPUs (AMD EPYC).", "Together these used 1.9 vCPU-hours."]}}